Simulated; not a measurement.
{"formula": "MoO2", "space_group": "P2_1/c", "property": "relaxed structure and ground state", "method": {"name": "PBE", "program": "VASP 6.6.1", "in_general": "The crystal is relaxed with density functional theory in VASP, a plane-wave PAW code, using PBE, a GGA functional, with spin. DFT starts from a learned potential's guess (PET-MAD or PET-OMat) where that lies near the starting structure, and from the starting structure too where the guess goes far. A few collinear magnetic orders are tried wherever a moment survives, and the relaxation keeps the starting symmetry unless such an order lowers it. All this is at 0 K, for perfectly ordered crystals, without zero-point energy, spin–orbit coupling, a Hubbard U or long-range dispersion forces. VASP gives the energies, forces and stresses, and our own optimiser moves the atoms and the cell, with the stress corrected for the finite cutoff."}, "structure": {"cell": {"a": 5.586, "b": 4.897, "c": 5.671, "beta": 120.21}, "sites": [["Mo", "4e", 0.2307, 0.0069, 0.2151], ["O", "4e", 0.1106, 0.7191, 0.3788], ["O", "4e", 0.3916, 0.1986, 0.5922]], "relaxed_in": "PBE", "starting_structure": "a calculated one from the Materials Project", "before_relaxation": {"space_group": "P2_1/c", "cell": {"a": 5.541, "b": 4.869, "c": 5.641, "beta": 120.18}, "sites": [["Mo", "4e", 0.2299, 0.0078, 0.2132], ["O", "4e", 0.1118, 0.719, 0.3777], ["O", "4e", 0.3906, 0.1979, 0.5917]]}}, "values": {"volume_Å3_per_atom": 11.17, "density_g_per_cm3": 6.34, "formation_energy_eV_per_atom": -1.927, "band_gap_eV": 0.0, "magnetic_order": "none"}, "notes_on_the_results": {"notes": ["Relaxed MoO₂: space group P2_1/c, 12 atoms in the primitive cell, 11.17 Å³ per atom, 6.34 g/cm³", "Neighbours: Mo has 6 O at 1.98 to 2.08 Å and 1 Mo at 2.50 Å [MoO₆ octahedron, angles 83 to 102°]. O1 has 3 Mo (1 at 1.98, 1 at 1.99 and 1 at 2.01 Å). O2 has 3 Mo (1 at 2.00 and 2 at 2.08 Å).", "Formation energy: −1.927 eV per atom, from bcc Mo (space group Im-3m) and O₂ molecules.", "Magnetism: no moments. No lower state came from starting with parallel or opposed spins.", "Band gap (PBE): none, so it is a metal. Its electrons could fill whole bands, but these overlap the next by at least 1.03 eV. The density of states at the Fermi level, averaged over about 0.1 eV, is 0.18 per eV per atom."]}, "run_times": {"this_calculation": ["VASP, PBE single point, 8 runs (12 atoms): from 25 s (96 k-points, light settings) to 2.3 min (320 k-points) on 16 vCPUs, summing to 9.1 min.", "VASP, PBE single point, 2 runs (24 atoms, 48 k-points, spin-polarised, light settings): 2.0 to 2.6 min each on 32 vCPUs (AMD EPYC).", "The learned potential PET-OMat, finite-difference Hessian to precondition DFT's relaxation, 2 runs (12 atoms): 8 to 10 s each on 4 vCPUs (AMD EPYC).", "VASP, PBE relaxation, 2 runs (12 atoms): 3.1 min (144 k-points, 4 steps) and 3.6 min (320 k-points, 2 steps) on 16 vCPUs (AMD EPYC).", "VASP, PBE single point with band energies (12 atoms, 320 k-points, bands at 226 k-points): 4.6 min on 16 vCPUs (AMD EPYC).", "Together these used 7.9 vCPU-hours."]}}